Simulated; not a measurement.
{"formula": "Y3PdPtAgIn3", "space_group": "P-6", "property": "plasma frequency and Fermi velocity", "method": {"name": "r²SCAN", "program": "The DFT code and BoltzTraP2 26.3.1", "known_error": "In our tests on 28 metals, its plasma frequencies missed the measured ones by 13% in the median and were mostly too high, most of all in the magnets Fe and FeSn, at 1.7 and 2.6 times the measured."}, "notes": ["BoltzTraP2 interpolated the bands from 338 irreducible k-points. The sums over the Fermi surface are at 300 K, without spin–orbit coupling. The plasma frequency is Drude's, unscreened. All electrons are taken to have one mean free path λ, which isn't calculated. Correlations that make electrons heavier are left out."], "structure": {"cell": {"a": 7.812, "c": 3.765}, "sites": [["Y", "3j", 0.0794, 0.3412, 0], ["Pd", "1b", 0, 0, 0.5], ["Pt", "1d", "1/3", "2/3", 0.5], ["Ag", "1e", "2/3", "1/3", 0], ["In", "3k", 0.3953, 0.327, 0.5]], "relaxed_in": "r²SCAN", "starting_structure": "a calculated one from the Open Quantum Materials Database"}, "values": {"plasma_frequency_eV": 3.64, "rms_fermi_velocity_1e5_m_per_s": 4.97, "resistivity_times_mean_free_path_1e-16_ohm_m2": 20.8, "lowest_plasma_frequency_eV": 2.76, "highest_plasma_frequency_eV": 4.96, "resistivity_times_mean_free_path_along_best_axis_1e-16_ohm_m2": 12.1, "resistivity_times_mean_free_path_along_worst_axis_1e-16_ohm_m2": 32.3}, "ground_state": {"method": "r²SCAN", "program": "dft", "energy_above_hull_meV_per_atom": 0, "magnetic_order": "none"}, "notes_on_the_results": {"notes": ["The plasma frequency is 2.76 eV in the ab plane and 4.96 along c, with a root mean square of 3.64. On their own k-mesh, these sums have 0.45 states per eV and atom at the Fermi level.", "The resistivity times λ is 32.3 × 10⁻¹⁶ Ω m² in the ab plane and 12.1 along c, with a harmonic mean of 20.8."]}, "run_times": {"this_property": ["r²SCAN single point with band energies (9 atoms, 275 k-points, bands at 56 k-points): 20 s on 4 vCPUs (AMD EPYC).", "r²SCAN single point with band energies, 4 runs (9 atoms, 275 k-points): from 13 s (bands at 126 k-points) to 22 s (bands at 320 k-points) on 16 vCPUs (AMD EPYC), summing to 75 s.", "BoltzTraP2, band interpolation and Boltzmann transport, 3 runs (9 atoms, 6 bands): from 6 s (126 irreducible k-points) to 9 s (338 irreducible k-points) on 4 vCPUs (Intel Xeon), summing to 22 s.", "Together these used 23 vCPU-minutes."]}}